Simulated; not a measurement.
{"material": "amorphous C₇₇Si₁₇N₆ at 2.705 g/cm³", "nominal_atomic_percent": {"C": 77.0, "N": 6.0, "Si": 17.0}, "how_its_cells_were_made": "Learned potentials (NEPs) cooled 6 melts of about 100 atoms (starting temperature 4400 to 4700 K) at 39 to 660 K/ps, at the stated density. Of several coolings of each, the amorphous one of lowest energy was annealed by the learned potential PET-MAD. The amorphous ones were 4 from NEP89. VASP, in r²SCAN+rVV10 without spin, then relaxed each glass's atoms at 0 K. Springs hindered gas molecules from forming while it was hot. The density is an input. So fast a quench leaves far more dangling bonds than a real film has, and the composition may really crystallise or unmix.", "caution": "Some of these results are doubtful; see the notes after them.", "cells": 4, "density": {"method": "It's an input.", "g_per_cm3": 2.71}, "pressure": {"method": "The static pressure at that density, in r²SCAN+rVV10 by our DFT code.", "known_error": "It was within 1.5 GPa of VASP's in 19 films. It depends on the quench, and isn't a prediction of a deposited film's stress.", "gpa": 2.9}, "thermal_conductivity": {"method": "Calculated by the harmonic theory of Allen and Feldman, in r²SCAN+rVV10 without spin, by our plane-wave PAW DFT code. That relaxed each cell's atoms again at its volume, to 0.003 eV/Å, and found its force constants by perturbation theory, at 500 eV and the k-point (¼, ¼, ¼). They were interpolated to 4×4×4 wavevectors. The long-ranged forces of the Born charges are left out in every cell, where the filled and empty levels at that k-point, which may be a defect's, lie within 0.5 eV, and the levels there are smeared by 0.05 eV. A mode's diffusivity sums its couplings to the others by the heat flux, and we gave that sum's delta function a Gaussian's standard deviation of 2.3 to 2.4 meV, which is four spacings of the lower half of the modes. The modes have Bose–Einstein statistics, and the structure is frozen at every temperature. Anharmonicity, the long free paths of sound waves, any electrons' heat and a film's interfaces are left out.", "known_error": "It failed its check, and can read far too low. For 17 films of silicon nitride, silicon and carbon at room temperature, it gave a median 0.7 of the measured value, and 0.4 to 1.0 for eight in ten. It told them apart no better than one constant does. Hydrogenated silicon came out at a third of the measured value, and a bulk diamond-like carbon at under a tenth. Three carbon films read 0.8 to 1.5 at room temperature, and 0.4 to 0.9 at 100 K.", "numerical_tests": "In tests on ten networks' cells, more k-points moved the value at 300 K by 1% or less, and the Born charges' forces by up to 3%. Twice the atoms raised silicon's by 11%. VASP's force constants, with our own sum, agreed within about 1% in one cell.", "cautions": ["Some of these results are doubtful; see the notes after them."], "at_300_k_w_per_m_k": 1.45, "its_standard_error_over_the_cells": 0.05, "by_cell_at_300_k_w_per_m_k": {"1": 1.39, "2": 1.35, "3": 1.55, "4": 1.5}, "thermal_diffusivity_at_300_k_mm2_per_s": 0.728, "by_temperature_w_per_m_k": {"100 K": 0.442, "150 K": 0.758, "200 K": 1.04, "250 K": 1.26, "300 K": 1.45, "400 K": 1.7, "500 K": 1.87, "600 K": 1.97}, "notes_on_the_results": {"cautions": ["In every cell, halving or doubling the Gaussian changes the value at 100 K by 15 to 23%."]}}, "minimum_thermal_conductivity": {"method": "Cahill and Pohl's formula, for comparison, with the speeds of sound from Voigt's averages of VASP's r²SCAN+rVV10 elastic constants. For those a learned potential proposed how the ions follow a strain.", "known_error": "For 17 films, the value at 300 K was a median 0.75 of the measured one, and 0.55 to 1.5 for eight in ten. It told them apart no better than one constant does.", "longitudinal_and_transverse_speeds_km_per_s": [11.7, 6.86], "at_300_k_w_per_m_k": 1.8, "at_high_temperature_w_per_m_k": 3.2}, "thermodynamics": {"method": "Our harmonic sums over the same r²SCAN+rVV10 modes of our DFT code, at constant volume.", "known_error": "They weren't checked against measurements. They leave out anharmonicity, expansion, the glass transition and the configurational entropy.", "heat_capacity_j_per_g_k": {"100 K": 0.141, "150 K": 0.292, "200 K": 0.449, "250 K": 0.598, "300 K": 0.735, "400 K": 0.96, "500 K": 1.13, "600 K": 1.25}, "vibrational_entropy_at_300_k_j_per_k_and_mole_of_atoms": 7.25, "zero_point_energy_mev_per_atom": 142.0}, "vibrations": {"method": "Our sums over the same harmonic r²SCAN+rVV10 modes and Allen–Feldman diffusivities of our DFT code, with the cells pooled. A participation ratio is 1 where all atoms share a mode's energy equally.", "known_error": "They weren't checked against measurements. In four cells of various glasses, VASP's wavenumbers agreed within about 5 cm⁻¹ (root mean square). So small a cell describes the lowest band poorly, and overstates a localised mode's participation ratio.", "columns": ["per cent of the modes", "their mean diffusivity in mm²/s", "per cent of the conductivity at 300 K", "their mean participation ratio at Γ"], "by_wavenumber_per_cm": {"0 to 100": [0.5, 3.993, 6.0, 0.02], "100 to 200": [4.0, 1.309, 15.8, 0.3], "200 to 300": [7.6, 0.915, 19.4, 0.35], "300 to 400": [9.1, 0.769, 17.6, 0.37], "400 to 500": [9.2, 0.677, 13.4, 0.42], "500 to 600": [8.8, 0.649, 10.3, 0.48], "600 to 700": [9.3, 0.574, 7.9, 0.46], "700 to 800": [9.2, 0.413, 4.5, 0.41], "800 to 900": [7.7, 0.335, 2.4, 0.29], "900 to 1000": [5.9, 0.312, 1.3, 0.25], "1000 to 1100": [6.0, 0.235, 0.8, 0.24], "1100 to 1200": [5.2, 0.189, 0.4, 0.22], "1200 to 1300": [4.9, 0.118, 0.2, 0.18], "1300 to 1400": [5.0, 0.085, 0.1, 0.15], "1400 to 1500": [3.8, 0.056, 0.0, 0.11], "1500 to 1600": [3.0, 0.034, 0.0, 0.08], "1600 to 1700": [0.8, 0.006, 0.0, 0.03], "1700 to 1800": [0.1, 0.0, 0.0, 0.02]}}, "notes_on_the_results": {"caution": ["Some or all of this glass's cells have partly unmixed, into domains about as wide as a cell. So the values can depend on the cell's size, and needn't be a uniform glass's."], "remarks": ["2 of the 6 melts ended with crystallites or stacked layers, and are left out."]}, "run_times": ["r²SCAN+rVV10 relaxation, perturbation theory and Allen–Feldman sums in our DFT code, 4 runs (100 atoms): 358 to 414 s each on 16 vCPUs (AMD EPYC)."]}